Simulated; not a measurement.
{"formula": "SrCaCdAs2", "space_group": "Cmc2_1", "property": "orbital make-up of the electronic states", "method": {"name": "r²SCAN+rVV10, with Löwdin's projections of the states", "program": "our DFT code", "known_error": "In our tests on 61 crystals, our DFT code and VASP agreed within 0.05 eV on a centre and 1 point on a share nine times in ten, but another choice of orbitals often changes a share by 10 to 60% of itself, and typically moves a centre by 0.1 eV, or by 0.3 for an early metal's d and 0.7 for a metal's p."}, "notes": ["Our DFT code projects the states on free atoms' orbitals, made orthogonal by Löwdin's method, and our own script averages over energy, so counts and shares are approximate.", "A shell's centre is the mean energy of the middle 80% of its filled states, over all its element's atoms, and its marks are the means around their 10% and 90% points. Its count includes its share of the bonds, so a formally empty shell has one too.", "In our tests against measurement (in arXiv:1505.05245 and arXiv:2007.11150), r²SCAN put the d states of Zn and Cd 1.6 to 3.2 eV too high.", "Energies are from the valence-band top, and states are counted down to −17 eV. A shell may have gaps between its marks, so its centre is a mean and needn't be a level. Weight in a distant band can pull a mark far out, and the centre too.", "The shares of the highest filled and the lowest empty state are means over any states that are degenerate with them. Those within 0.3 eV can differ, since a flatter band nearby can outweigh that state.", "The rest of the states lies in shells that aren't named, such as most elements' outer s, or in no orbital, as between the atoms. At the lowest empty state it is so large that the named shells are a poor description. Most metals' empty p shells aren't projected on, so their neighbours' counts and shares take in part of that weight.", "The empty d shells of Sr and Ca are projected on for the shares, and not for the counts.", "The d shells of Sr and Ca are wide enough to take in part of the neighbours' states, so their weight in the filled states can be too high.", "The remaining notes are on the crystal's structure and ground state.", "The gap in r²SCAN+rVV10 is typically 20 to 30% too narrow, by our tests."], "values": {"filled_shells": {"Cd 4d": {"electrons_per_atom": 10.0, "centre_eV": -8.76, "lower_mark_eV": -9.4, "upper_mark_eV": -8.3}, "As 4s": {"electrons_per_atom": 1.8, "centre_eV": -10.19, "lower_mark_eV": -10.7, "upper_mark_eV": -7.2}, "As 4p": {"electrons_per_atom": 4.8, "centre_eV": -1.85, "lower_mark_eV": -3.8, "upper_mark_eV": -0.8}}, "shares_within_0.3_eV_of_the_valence_band_top_percent": {"As 4p": 85, "Ca 3d": 6, "Sr 4d": 5, "Cd 4d": 2, "the rest": 3}, "shares_within_0.3_eV_of_the_conduction_band_bottom_percent": {"Ca 3d": 36, "Sr 4d": 26, "As 4p": 9, "As 4s": 6, "Cd 4d": 1, "the rest": 22}, "shares_of_the_highest_filled_state_percent": {"As 4p": 90, "Ca 3d": 4, "Cd 4d": 2, "Sr 4d": 2, "the rest": 3}, "shares_of_the_lowest_empty_state_percent": {"As 4s": 25, "Ca 3d": 12, "As 4p": 11, "Sr 4d": 8, "the rest": 44}}, "structure": {"cell": {"a": 4.375, "b": 17.137, "c": 7.018}, "sites": [["Sr", "4a", 0, 0.1983, 0], ["Ca", "4a", 0, 0.0275, 0.317], ["Cd", "4a", 0, 0.4022, 0.1484], ["As", "4a", 0, 0.1736, 0.5344], ["As", "4a", 0, 0.4402, 0.5297]], "relaxed_in": "r²SCAN+rVV10", "starting_structure": "a calculated one, made by putting other elements into a structure from the Materials Project or the Crystallography Open Database and relaxing it with the learned potential PET-OMat"}, "ground_state": {"method": "r²SCAN+rVV10", "program": "our DFT code", "energy_above_hull_meV_per_atom": 0, "magnetic_order": "none"}, "run_times": {"this_property": ["Our DFT code, r²SCAN+rVV10 single point with density of states, 2 runs (10 atoms, 144 k-points, 1,352-point k-mesh for the density of states): 81 s to 1.9 min each on 16 vCPUs (Intel Xeon).", "Of these, the runs added for the analysis of the shells (methods run: r²SCAN+rVV10) used 22 vCPU-minutes.", "Of these, the runs added for the analysis of the band edges (methods run: r²SCAN+rVV10) used 31 vCPU-minutes.", "A calculation may also rest on runs that weren't added for it."]}}